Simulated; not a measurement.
{"title": "Selective deposition: Hf(MeCp)₂Me₂ [dimethylbis(methylcyclopentadienyl)hafnium] on a layer of the inhibitor aniline on bare Cu(111)", "layer": {"each_molecule_binds_by": "aniline → C₆H₆N* + ½ H₂", "molecules_in_the_full_cell": 8, "molecules_per_nm2": 5.4, "note": "The layer is taken as given here, whether or not it would form and last at a process's temperature."}, "notation": "A star marks what is bound to the surface, and an inhibitor's group is written as its formula in square brackets.", "series": [{"series": "Selective deposition: Hf(MeCp)₂Me₂ [dimethylbis(methylcyclopentadienyl)hafnium] on a layer of aniline on each surface", "what_changes": "the surface"}, {"series": "Selective deposition: each precursor on a layer of aniline on bare Cu(111)", "what_changes": "the precursor"}, {"series": "Selective deposition: Hf(MeCp)₂Me₂ [dimethylbis(methylcyclopentadienyl)hafnium] on a layer of each inhibitor on bare Cu(111)", "what_changes": "the inhibitor"}], "method": {"slab": "The slab was cut from the bulk crystal, with 4 atomic layers. The lowest 2 are held at the bulk's places. Its pattern was then repeated in a wider cell. Learned potentials proposed the layer's packing. For this record DFT relaxed all but the 54 held atoms of the slab's 212 (Cu₁₀₈C₄₈H₄₈N₈), in a periodic cell of 13.08 by 13.08 Å at 120° (1.48 nm²) that is 35 Å high. Those atoms and that height are the full layer's.", "dft": "Plane-wave PAW DFT, with a cutoff of 510 eV (around which the plane waves fade out), a 2×2 mesh of k-points shifted from Γ by 0.5 and 0.5 of a step, Gaussian smearing of 0.2 eV and a dipole correction. Each gas is one molecule in a box, at the same cutoff. Structures were converged on r²SCAN+rVV10's own forces, to 0.05 eV/Å, or at worst 0.1, unless a doubt says otherwise, by our optimiser, in which a learned potential only chooses the next point. Each energy is then a single point with a search for lower electronic states, magnetic ones included. The values in optB88-vdW and rev-vdW-DF2 are such single points on r²SCAN+rVV10's structures, and not those methods' own minima or saddles.", "search": "The structures were proposed by the potential PET-MAD (PET-MAD-S 1.6, learned from r²SCAN without spin), with D3(BJ) added. For binding, the whole precursor was dropped on the layer from up to 22 starts, and the lowest were briefly annealed with the layer. A reaction's own start counts as bound too, unless the potential's way in to it has a hump that would hinder it. A lower start behind such a hump is noted, or listed as a reaction if it binds by over 1.8 eV. Each search's energies count from the lowest, in DFT, of a few forms of the layer alone, among them any lower one that it had itself made. These reactions were searched, unless a note says otherwise: the sort that is fastest on the clean face and up to two others, at the roomiest places that the layer leaves, and the likeliest of a few sorts of attack on the inhibitor. For each, the precursor was lowered into the layer from up to 22 starts, held with its bonds half made, and annealed. The lowest structures were climbed to saddles, or scanned along those bonds. Where the top was low, the precursor was also drawn back out by stages, to look for a higher point on its way in. DFT then converged the best path's top and its products, but didn't follow the path between them. A saddle has a negative curvature in DFT along the reacting bonds, and may have soft unstable motions besides. Where none was reached, the top is a structure that springs held, without the springs' energy, which can lie above or below the true saddle. Where the way in has a top too, the values are for the one whose free energy at 500 K is estimated to be higher, and each rate takes whichever is higher by its own method and temperature. One search or more was repeated with springs that keep the face's reacting atoms or the attacked inhibitor in place, as its first path had strayed. That can also bar a real path, such as one that pulls an atom out of the face. Where DFT's top came out low enough for the way in to matter, that way was searched again, and its hump is given if DFT has it over 0.1 eV above the top. A second learned potential also annealed some of the best structures, and its structure is used where DFT found that clearly lower. A lower pose or path, or another reaction altogether, may exist.", "states": "All of these are r²SCAN+rVV10's, unless a key names another method. An atom's number is its place in the cell, and a bonded neighbour is any atom within about 1.3 times the sum of the covalent radii, which at a saddle can be a mere contact. Energies count from the surface before the step, with any arriving gas far away. Atoms' moments are Hirshfeld's. The dipole is the whole cell's, and is positive where its positive end is on top. The room above a site is the mean distance to the inhibitors' nearest heavy atom from points 1.5, 3 and 4.5 Å above it, each counted up to 6 Å. Positions are those of the precursor and the atoms that hold it, with the vacuum along +z.", "rates": "Rates are by transition-state theory, from each named method's energies on r²SCAN+rVV10's structures, with a value for each temperature. The spread is the range of the methods' logarithms. rev-vdW-DF2 and optB88-vdW are close kin, so their agreement shows little. Gases are ideal, with their translation, rigid rotation, symmetry number and spin. Estimated vibrations come from a rule of ours, which turns a gas's rigid motions into soft vibrations and is fitted to calculated ones, so their prefactors are only typical ones. On 919 calculated states, most of them outside that fit, it misses the free energy's thermal part by 12% on average (about 13-fold in a rate at 280 °C), and by far more with bulky ligands, so it's shifted to match a like calculated state where there is one. For a bulky precursor that is bonded or reacting on an insulator's layer, that shift instead comes from fits of ours to how tightly its structure is held, made on about 4,000 calculated states. With each face left out in turn, they miss those states' thermal part by 5% on average (about threefold in a rate at 250 °C). They're less sure in the most crowded states, and at a top that is no saddle. On a conductor's layer the same fits are used, and are less sure, since they were made on insulators. They're corrected there by half of their mean miss on the clean face, for that precursor or else for others. Every site is taken to cover 0.2 nm², to match the calculated one, to ignore its neighbours and to trap each molecule that strikes it while it's empty. Desorption follows from that by detailed balance. “At once” marks a constant over kT/h, about 10¹³ s⁻¹, where this theory fails and no spread is given. A reaction's rate is how fast an unreacted site is converted for good, if that were its only reaction. A product can fall back until its by-product leaves, or until a further step uses it up, which is assumed to take a second. Only the time that a site spends unreacted is counted, so a rate can exceed that step's. The rate includes the wait for a molecule, so it can't exceed the collisions, and methods that all reach that limit may still differ on the barrier. Tunnelling, other conformers and a weakly bound molecule's free gliding are left out, so the spread isn't the whole error. These are single steps on an ideal face, and not rates of growth."}, "known_errors": ["This method's transition states missed our check against measurements: r²SCAN+rVV10 put 18 of 19, mostly of small molecules on silicon and metals, lower against the gas than experiments do, and was off by 0.38 eV on average (76% of their mean size, or 3.7 decades in a rate at 250 °C), and rev-vdW-DF2 by 0.30 eV (59%). A second check judged r²SCAN+rVV10's mean errors by pass marks that we fixed beforehand. Its measurements are mostly of small molecules, and its desorptions mostly of weakly bound ones, near 200 K. The 55 free-energy barriers to desorption from metals were 22% off, mostly too high, which passes, but is no better than guessing one value for all (rev-vdW-DF2 was 30% off, mostly too low, and misses). Without Au and Ag r²SCAN+rVV10's error is 32%, which would miss. The 31 on bare oxides and graphite were 18% off, which passes (rev-vdW-DF2 was 29% off, and misses). The 20 prefactors of desorption were 1.5 decades off, mostly too high, which only just passes, but is no better than guessing one value for all. The 16 free-energy barriers to a first reaction on metals were 26% off, mostly too low, which misses (rev-vdW-DF2 was 26% off, mostly too low, and misses). The 14 free-energy barriers to a layer's decomposition on metals were 51% off, mostly too high, which misses, and is no better than guessing one value for all (rev-vdW-DF2 was 50% off, and misses). The worst was four times too high, in a perfect layer that left its fragments no free site, and 3 more layers gave no value. The 10 chances that a precursor reacts at a collision were 4.2 decades off, too high in 8, which misses, and is no better than guessing one value for all (rev-vdW-DF2 was 4.0 decades off, too high in 8, and misses). About half of those references are our estimates from the dose that saturates a face, whereas the calculation is for its best site. The 12 chances that H₂ or CH₄ reacts at a collision with a metal were 1.6 decades off, too high in 12, which passes (rev-vdW-DF2 was 1.0 decades off, too high in 10, and passes). The 43 full layers' densities were 27% off, which misses. On metals the outcome was right for 42 of 43 molecules that react on heating, and 18 of 27 that leave whole, which misses. Another 5 of its slowest cases hadn't ended. No rate was checked for a precursor of Mo, Ru or Hf, on a native oxide, or for any precursor on a layer.", "The layer is one packing in a small periodic cell, on an ideal slab, and a missing molecule repeats in every cell. A real layer has a range of gaps, and boundaries and dirt, and can spread aside to make room. A co-reactant can also change it, as by hydrolysing a silane's remaining ligands. So these numbers don't say whether a real film grows. No barrier in a layer has been checked against a measurement.", "Forty cases on layers were searched again, from another seed and with twice the effort. In r²SCAN+rVV10, 76 bound states moved by 0.06 eV on average (5% of the binding), and three were lower by 0.2 to 0.9 eV. 126 reactions' tops moved by 0.15 eV (13% of their mean distance from the gas's level): 12 were lower by 0.2 to 1.3 eV, and 14 higher by 0.2 to 1.0. So the fastest rate at 250 °C moved over a hundredfold on 17 of 75 faces. Both searches share their potentials and their rules for sites, and can miss the same path.", "Outside the rates, energies are electronic ones, extrapolated to no smearing, with no zero-point, thermal or entropy terms and no spin–orbit coupling. They hold for this slab and coverage, and the slab's size wasn't varied for this case.", "These are calculated steps on ideal slabs, and no forecast of whether or where a film grows, even where the methods agree. A rule that we built on such steps called 22 of 50 published cases of selective deposition rightly (44%), where always saying “no selectivity” gets 25."], "on_the_full_layer": {"the_layer_alone": {"room_above_the_roomiest_site_Å": 1.9, "work_function_eV": 3.88, "dipole_e_Å": 0.87}, "binding": {"value": {"quantity": "adsorption energy of the whole precursor, which is negative where it binds", "eV": {"r²SCAN+rVV10": -0.52, "optB88-vdW": -0.69, "rev-vdW-DF2": -0.46}, "agreement": "The slab's 3 methods with dispersion agree on the sign, and span 0.23 eV, or 44% of r²SCAN+rVV10's value."}, "held_by": "no bond or hydrogen bond, going by distances", "shortest_distances_Å": {"its C to an inhibitor's H": 2.64}, "height_of_its_Hf_above_the_undisturbed_layer's_highest_heavy_atom_Å": 4.6, "bader_charge_of_the_bound_molecule_e": -0.01}, "reactions": [{"sort": "scission of its Hf–Me bond", "equation": "Hf(MeCp)₂Me₂ → Hf(MeCp)₂Me* + Me*"}, {"sort": "scission of one of its C–H bonds", "equation": "Hf(MeCp)₂Me₂ → C₁₄H₁₉Hf* + H*, by C–H scission", "outcome": "Its products didn't keep their bonds as DFT relaxed them."}, {"sort": "an attack at the N that anchors the inhibitor, with a ligand going to the face's Cu", "equation": "[C₆H₆N]* + Hf(MeCp)₂Me₂ → Me* + [C₆H₆N]Hf(MeCp)₂Me"}], "not_searched": ["The clean face's reaction Hf(MeCp)₂Me₂ → Hf(MeCp)Me₂* + MeCp* wasn't searched here."], "rates": {"celsius": [150, 250, 350], "gas_pressure_Pa": 10, "log10_collisions_with_a_site_per_second": [4.1, 4.1, 4.0], "the_whole_molecule": {"vibrations": "estimated", "entropy_of_adsorption_J_per_mol_K_at_250_C_and_1_bar": -201, "desorption": {"log10_rate_constant_per_second": {"r²SCAN+rVV10": ["at once", "at once", "at once"], "rev-vdW-DF2": ["at once", "at once", "at once"], "optB88-vdW": [11.5, 12.8, "at once"]}}, "log10_share_of_sites_taken_if_it_did_not_react": {"r²SCAN+rVV10": [-9.4, -10.4, -11.0], "rev-vdW-DF2": [-10.1, -10.9, -11.5], "optB88-vdW": [-7.4, -8.8, -9.7], "spread": [2.7, 2.1, 1.8]}}, "reactions": [{"equation": "Hf(MeCp)₂Me₂ → Hf(MeCp)₂Me* + Me*"}, {"equation": "[C₆H₆N]* + Hf(MeCp)₂Me₂ → Me* + [C₆H₆N]Hf(MeCp)₂Me, where the inhibitor's group is in square brackets", "vibrations": "estimated", "over_its_transition_state_from_the_bound_molecule": {"log10_prefactor_per_second_at_250_C": 13.1, "arrhenius_activation_energy_eV_at_250_C": {"r²SCAN+rVV10": 2.16, "rev-vdW-DF2": 1.6, "optB88-vdW": 1.53}, "log10_rate_constant_per_second": {"r²SCAN+rVV10": [-12.6, -7.7, -4.4], "rev-vdW-DF2": [-5.9, -2.3, 0.2], "optB88-vdW": [-5.1, -1.6, 0.7], "spread": [7.5, 6.1, 5.1]}}, "log10_reverse_rate_constant_per_second": {"r²SCAN+rVV10": [6.2, 7.4, 8.2], "rev-vdW-DF2": [6.0, 7.2, 8.0], "optB88-vdW": [6.2, 7.4, 8.2], "spread": [0.2, 0.2, 0.2]}, "log10_chance_that_a_colliding_molecule_reacts_before_it_leaves": {"r²SCAN+rVV10": [-26.1, -22.2, -19.4], "rev-vdW-DF2": [-20.1, -17.3, -15.4], "optB88-vdW": [-16.6, -14.5, -13.0], "spread": [9.5, 7.7, 6.4]}, "log10_rate_per_site_per_second_if_it_were_the_only_reaction": {"r²SCAN+rVV10": [-22.0, -18.1, -15.4], "rev-vdW-DF2": [-16.0, -13.2, -11.3], "optB88-vdW": [-12.5, -10.4, -8.9], "spread": [9.5, 7.7, 6.5]}}]}}, "on_the_layer_with_one_molecule_missing": {"the_layer_alone": {"room_above_the_roomiest_site_Å": 2.7, "work_function_eV": 3.91, "dipole_e_Å": 0.85}, "binding": {"value": {"quantity": "adsorption energy of the whole precursor, which is negative where it binds", "eV": {"r²SCAN+rVV10": -0.69, "optB88-vdW": -0.88, "rev-vdW-DF2": -0.61}, "agreement": "The slab's 3 methods with dispersion agree on the sign, and span 0.27 eV, or 39% of r²SCAN+rVV10's value."}, "held_by": "no bond or hydrogen bond, going by distances", "shortest_distances_Å": {"its Hf to an inhibitor's H": 3.33}, "height_of_its_Hf_above_the_undisturbed_layer's_highest_heavy_atom_Å": 3.7, "bader_charge_of_the_bound_molecule_e": 0.0}, "reactions": [{"sort": "scission of its Hf–Me bond", "equation": "Hf(MeCp)₂Me₂ → Hf(MeCp)₂Me* + Me*", "outcome": "Its products didn't keep their bonds as DFT relaxed them."}, {"sort": "scission of one of its C–H bonds", "equation": "Hf(MeCp)₂Me₂ → C₁₄H₁₉Hf* + H*, by C–H scission", "outcome": "Its products didn't keep their bonds as DFT relaxed them."}, {"sort": "an attack at the N that anchors the inhibitor, with a ligand going to the face's Cu", "equation": "[C₆H₆N]* + Hf(MeCp)₂Me₂ → Me* + [C₆H₆N]Hf(MeCp)₂Me"}], "not_searched": ["The clean face's reaction Hf(MeCp)₂Me₂ → Hf(MeCp)Me₂* + MeCp* wasn't searched here."], "rates": {"celsius": [150, 250, 350], "gas_pressure_Pa": 10, "log10_collisions_with_a_site_per_second": [4.1, 4.1, 4.0], "the_whole_molecule": {"vibrations": "estimated", "entropy_of_adsorption_J_per_mol_K_at_250_C_and_1_bar": -201, "desorption": {"log10_prefactor_per_second_at_250_C": 18.4, "arrhenius_activation_energy_eV_at_250_C": {"r²SCAN+rVV10": 0.57, "optB88-vdW": 0.77}, "log10_rate_constant_per_second": {"r²SCAN+rVV10": [11.5, 12.8, "at once"], "rev-vdW-DF2": [12.4, "at once", "at once"], "optB88-vdW": [9.2, 11.0, 12.2], "spread": [3.2, null, null]}}, "log10_share_of_sites_taken_if_it_did_not_react": {"r²SCAN+rVV10": [-7.4, -8.8, -9.7], "rev-vdW-DF2": [-8.3, -9.5, -10.3], "optB88-vdW": [-5.1, -6.9, -8.1], "spread": [3.2, 2.6, 2.2]}}, "reactions": [{"equation": "[C₆H₆N]* + Hf(MeCp)₂Me₂ → Me* + [C₆H₆N]Hf(MeCp)₂Me, where the inhibitor's group is in square brackets", "vibrations": "estimated", "over_its_transition_state_from_the_bound_molecule": {"log10_prefactor_per_second_at_250_C": 13.1, "arrhenius_activation_energy_eV_at_250_C": {"r²SCAN+rVV10": 2.69, "rev-vdW-DF2": 2.08, "optB88-vdW": 2.08}, "log10_rate_constant_per_second": {"r²SCAN+rVV10": [-18.8, -12.7, -8.6], "rev-vdW-DF2": [-11.7, -6.9, -3.7], "optB88-vdW": [-11.6, -6.9, -3.7], "spread": [7.2, 5.8, 4.9]}}, "log10_reverse_rate_constant_per_second": {"r²SCAN+rVV10": [4.8, 6.2, 7.2], "rev-vdW-DF2": [5.0, 6.4, 7.3], "optB88-vdW": [5.0, 6.4, 7.3], "spread": [0.2, 0.2, 0.1]}, "log10_chance_that_a_colliding_molecule_reacts_before_it_leaves": {"r²SCAN+rVV10": [-30.4, -25.6, -22.3], "rev-vdW-DF2": [-24.1, -20.5, -18.1], "optB88-vdW": [-20.8, -17.9, -15.8], "spread": [9.6, 7.7, 6.5]}, "log10_rate_per_site_per_second": {"r²SCAN+rVV10": [-26.2, -21.5, -18.3], "rev-vdW-DF2": [-20.0, -16.5, -14.0], "optB88-vdW": [-16.7, -13.8, -11.8], "spread": [9.5, 7.7, 6.5]}}]}, "notes_on_the_results": {"doubts": ["The precursor reacts much more slowly here than on the full layer. That layer's easiest path was tried here too, less the missing molecule, and did worse than there. A real gap has full layer around it, so this doesn't show that it blocks better."]}}, "run_times": ["annealing of the layer with the learned potential PET-MAD and D3(BJ), 2 runs (199 to 212 atoms): 478 to 1,169 s each on 16 vCPUs (AMD EPYC, Intel Xeon).", "search for the precursor's poses on the layer with the learned potential PET-MAD and D3(BJ), 2 runs (234 to 247 atoms): 1,339 to 1,361 s each on 16 vCPUs (AMD EPYC).", "search for the precursor's reaction in the layer with the learned potential PET-MAD and D3(BJ), 8 runs (234 to 247 atoms): 3,677 to 8,719 s each on 16 vCPUs (AMD EPYC, Intel Xeon).", "r²SCAN+rVV10 relaxation of a molecule in the DFT code, with the learned potential PET-MAD choosing the steps, 3 runs (35 to 44 atoms): 35 to 157 s each on 16 vCPUs (AMD EPYC, Intel Xeon).", "r²SCAN+rVV10 single point of a molecule in the DFT code, with a search for lower electronic states, 3 runs (35 to 44 atoms): 55 to 675 s each on 16 vCPUs (AMD EPYC, Intel Xeon).", "r²SCAN+rVV10 relaxation, with the learned potential PET-MAD choosing the steps, 6 runs (247 atoms): 253 to 1,618 s each on 32 vCPUs (AMD EPYC, Intel Xeon).", "anneals by molecular dynamics, and relaxations with a learned potential, and not DFT, 8 runs (234 to 247 atoms): 78 to 183 s each on one shared H100.", "r²SCAN+rVV10 single point, with a search for lower electronic states, 11 runs (234 to 247 atoms): 788 to 3,473 s each on 32 vCPUs (AMD EPYC, Intel Xeon).", "r²SCAN+rVV10 relaxation, with the learned potential PET-MAD choosing the steps, 25 runs (190 to 234 atoms): 128 to 2,247 s each on 16 vCPUs (AMD EPYC, Intel Xeon).", "r²SCAN+rVV10 single point, with a search for lower electronic states, 20 runs (190 to 234 atoms): 1,319 to 6,345 s each on 16 vCPUs (AMD EPYC, Intel Xeon).", "r²SCAN+rVV10 search for a saddle in the DFT code, with the learned potential PET-MAD choosing the steps, 7 runs (234 to 247 atoms): 546 to 9,402 s each on 32 vCPUs (AMD EPYC, Intel Xeon).", "rev-vdW-DF2 single point, with a search for lower electronic states, 10 runs (190 to 234 atoms): 719 to 3,221 s each on 16 vCPUs (AMD EPYC, Intel Xeon).", "optB88-vdW single point, with a search for lower electronic states, 9 runs (190 to 212 atoms): 788 to 2,674 s each on 16 vCPUs (AMD EPYC, Intel Xeon).", "rev-vdW-DF2 single point of a molecule in the DFT code, with a search for lower electronic states, 3 runs (35 to 44 atoms): 36 to 57 s each on 16 vCPUs (AMD EPYC, Intel Xeon).", "optB88-vdW single point of a molecule in the DFT code, with a search for lower electronic states, 3 runs (35 to 44 atoms): 30 to 117 s each on 16 vCPUs (AMD EPYC, Intel Xeon).", "rev-vdW-DF2 single point, with a search for lower electronic states, 16 runs (234 to 247 atoms): 517 to 1,124 s each on 32 vCPUs (AMD EPYC, Intel Xeon).", "optB88-vdW single point, with a search for lower electronic states, 17 runs (234 to 247 atoms): 480 to 2,078 s each on 32 vCPUs (AMD EPYC, Intel Xeon).", "r²SCAN+rVV10 search for a saddle in the DFT code, with the learned potential PET-MAD choosing the steps, 6 runs (234 atoms): 1,345 to 5,572 s each on 16 vCPUs (AMD EPYC, Intel Xeon).", "r²SCAN+rVV10 held relaxation, with the learned potential PET-MAD choosing the steps, 2 runs (234 atoms): 411 to 637 s each on 16 vCPUs (AMD EPYC, Intel Xeon).", "r²SCAN+rVV10 held relaxation, with the learned potential PET-MAD choosing the steps, 2 runs (234 atoms): 1,158 to 1,392 s each on 32 vCPUs (AMD EPYC, Intel Xeon).", "a run of the DFT code that needed more memory, 16 runs (234 atoms): 1,013 to 6,187 s each on 16 vCPUs (AMD EPYC, Intel Xeon).", "search for the precursor's way in between the inhibitors with the learned potential PET-MAD and D3(BJ) (247 atoms): 1,954 s on 16 vCPUs (AMD EPYC)."]}